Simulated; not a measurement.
{"series": "A molecule breaks one of a surface atom's bonds (the etchant: HCl; the proton's relay: H₂O; the surface: β-Si₃N₄(0001) with 6.0 Cl and 6.0 NH per nm²; the site: 1; the atom's end groups at first: Cl; the kind of bond: one to the solid; the earlier steps' gas: HCl)", "what_changes": "the number of earlier steps on that atom, and where an atom has unlike bonds the one that breaks", "about": "These values are gathered from the members' own records, and the series may have further members that aren't given here. A pair of members is compared in the methods that have both. The methods disagree on it if two put it in opposite orders, each by more than any stated margin, and it's otherwise too close to tell if one is within that margin. Signs are counted likewise. A percentage is null where the mean size is within the margin. Agreement between methods doesn't show that they're right.", "quantities": [{"quantity": "the barrier from the lowest earlier minimum on the surface to the saddle, in eV"}, {"quantity": "the largest rise on the whole way from the reactants to the products, any desorption included, in eV"}, {"quantity": "the saddle's energy from the gas, in eV"}, {"quantity": "the adsorption energy, in eV", "methods_and_checks": ["Plane-wave PAW DFT on slabs in VASP 6.6.1, with no zero-point terms. A learned potential proposed the structures, r²SCAN+rVV10 converged them, and any other method is a single point on those. Where 17 saddles from the same search were set against experiments, mostly for small molecules on silicon and metals, r²SCAN+rVV10's energy from the gas was off by 0.38 eV on average (70% of their mean size), and too low in 16. Against seven measured activation energies of eliminations from silanes, halodisilanes and germanes in the gas, r²SCAN+rVV10 with zero-point terms was off by 0.18 eV on average (8%), and missed our mark on the changes between like reactions (0.28 eV off, or about 100% of their mean size). On those molecules ωB97M-V (7%) and CCSD(T) (5%) met our marks. The highest step of one atom's removal didn't predict the measured activation energies of eight whole etches of Si and SiO₂, and missed our mark. Three of those, all by halogens or their atoms, had a stage for which no path to a stable product was found, and the other five were off by 0.8 eV on average (about 80%). These checks, and any counts of repeated searches, are from calculations in our DFT code, another code. The quickest 26 of 28 steps that were searched afresh in both codes had the same sort of outcome, though in one a search found only a part of the path. Their r²SCAN+rVV10 barriers and other energies differed by a mean 0.018 eV (under 2%), and by at most 0.05 eV but for two reaction energies (0.13 and 0.28 eV), whose searches probably found different products. The other 2 weren't compared. RPBE has no dispersion term, so can put a state that dispersion binds, as it does a large adsorbed molecule, far too high. The methods' agreement is therefore also counted without it. A value “on a cluster” is a hybrid's on the slab, corrected to the named method on a cluster that is cut from it, and so isn't independent of that hybrid's."], "agreement": {"margin": 0.03, "all methods but CCSD(T) on a cluster and RPBE and ωB97M-V on a cluster": {"on_each_pair's_order": {"agree": 2, "disagree": 1, "too_close_to_tell": 3}}, "all methods": {"on_each_pair's_order": {"agree": 0, "disagree": 5, "too_close_to_tell": 1}}, "HSE06-D3(BJ) against r²SCAN+rVV10": {"on_each_pair's_order": {"agree": 2, "disagree": 1, "too_close_to_tell": 3}, "mean_difference": 0.065, "mean_absolute_difference_as_percent_of_the_mean_size": 9.8}, "rev-vdW-DF2 against r²SCAN+rVV10": {"on_each_pair's_order": {"agree": 4, "disagree": 0, "too_close_to_tell": 2}, "mean_difference": 0.075, "mean_absolute_difference_as_percent_of_the_mean_size": 11.3}, "RPBE against r²SCAN+rVV10": {"on_each_pair's_order": {"agree": 0, "disagree": 5, "too_close_to_tell": 1}, "mean_difference": 0.733, "mean_absolute_difference_as_percent_of_the_mean_size": 110.2}, "ωB97M-V on a cluster against r²SCAN+rVV10": {"on_each_pair's_order": {"agree": 4, "disagree": 0, "too_close_to_tell": 2}, "mean_difference": 0.113, "mean_absolute_difference_as_percent_of_the_mean_size": 16.9}, "CCSD(T) on a cluster against r²SCAN+rVV10": {"on_each_pair's_order": {"agree": 2, "disagree": 0, "too_close_to_tell": 1}, "mean_difference": 0.123, "mean_absolute_difference_as_percent_of_the_mean_size": 19.5}}}, {"quantity": "the reaction energy, in eV", "methods_and_checks": ["Plane-wave PAW DFT on slabs in VASP 6.6.1, with no zero-point terms. A learned potential proposed the structures, r²SCAN+rVV10 converged them, and any other method is a single point on those. Where 17 saddles from the same search were set against experiments, mostly for small molecules on silicon and metals, r²SCAN+rVV10's energy from the gas was off by 0.38 eV on average (70% of their mean size), and too low in 16. Against seven measured activation energies of eliminations from silanes, halodisilanes and germanes in the gas, r²SCAN+rVV10 with zero-point terms was off by 0.18 eV on average (8%), and missed our mark on the changes between like reactions (0.28 eV off, or about 100% of their mean size). On those molecules ωB97M-V (7%) and CCSD(T) (5%) met our marks. The highest step of one atom's removal didn't predict the measured activation energies of eight whole etches of Si and SiO₂, and missed our mark. Three of those, all by halogens or their atoms, had a stage for which no path to a stable product was found, and the other five were off by 0.8 eV on average (about 80%). These checks, and any counts of repeated searches, are from calculations in our DFT code, another code. The quickest 26 of 28 steps that were searched afresh in both codes had the same sort of outcome, though in one a search found only a part of the path. Their r²SCAN+rVV10 barriers and other energies differed by a mean 0.018 eV (under 2%), and by at most 0.05 eV but for two reaction energies (0.13 and 0.28 eV), whose searches probably found different products. The other 2 weren't compared. RPBE has no dispersion term, so can put a state that dispersion binds, as it does a large adsorbed molecule, far too high. The methods' agreement is therefore also counted without it. A value “on a cluster” is a hybrid's on the slab, corrected to the named method on a cluster that is cut from it, and so isn't independent of that hybrid's."], "agreement": {"margin": 0.03, "all methods but RPBE and CCSD(T) on a cluster and ωB97M-V on a cluster": {"on_each_pair's_order": {"agree": 6, "disagree": 0}}, "all methods": {"on_each_pair's_order": {"agree": 5, "disagree": 1}}, "HSE06-D3(BJ) against r²SCAN+rVV10": {"on_each_pair's_order": {"agree": 6, "disagree": 0}, "mean_difference": 0.0975, "mean_absolute_difference_as_percent_of_the_mean_size": 9.1}, "rev-vdW-DF2 against r²SCAN+rVV10": {"on_each_pair's_order": {"agree": 6, "disagree": 0}, "mean_difference": 0.025, "mean_absolute_difference_as_percent_of_the_mean_size": 6.9}, "RPBE against r²SCAN+rVV10": {"on_each_pair's_order": {"agree": 5, "disagree": 1}, "mean_difference": 0.0625, "mean_absolute_difference_as_percent_of_the_mean_size": 39.5}, "ωB97M-V on a cluster against r²SCAN+rVV10": {"on_each_pair's_order": {"agree": 3, "disagree": 0}, "mean_difference": 0.13, "mean_absolute_difference_as_percent_of_the_mean_size": 9.2}, "CCSD(T) on a cluster against r²SCAN+rVV10": {"on_each_pair's_order": {"agree": 1, "disagree": 0}, "mean_difference": 0.155, "mean_absolute_difference_as_percent_of_the_mean_size": 11.0}}}]}